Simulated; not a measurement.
{"formula": "Mn4Si7", "space_group": "P-4c2", "property": "surface energy and band edges", "of": {"face": "(0 0 1)", "terminations": ["Mn, with 2 Si at 0.68 Å beneath it as cut", "2 Si, with Mn at 0.44 Å beneath it as cut"]}, "method": {"name": "r²SCAN on a slab", "program": "dft"}, "notes": ["Those differ slightly, which adds to the error of any difference between the runs, and can by itself fail a check.", "The cut breaks 26.8 Mn–Si (2.34 to 2.38 Å) and 6.7 Mn–Mn (2.95 Å) bonds per nm², for the two new faces together.", "The slab's two sides differ, so its energy and stress are their means, and any pair of numbers is in the order of the terminations.", "The slab is bare and stoichiometric. A learned potential (PET-OMat) chose its cut and starting positions, from which r²SCAN relaxed it, with its middle held.", "The remaining notes are on the crystal's structure and ground state.", "A real form can lie above another if it is made at high pressure or temperature. DFT can also misrank two forms, as r²SCAN puts rutile above anatase, and hcp Co above bcc.", "In an intermetallic compound, boride, carbide or silicide of a transition metal, the gap in r²SCAN can be too wide as well as too narrow.", "r²SCAN can choose the wrong magnetic order, or give one to a crystal that really has none."], "caution": "Some of these results are doubtful; see the notes after them.", "structure": {"cell": {"a": 5.463, "c": 17.193}, "sites": [["Mn", "2a", 0, 0, 0.25], ["Mn", "2c", 0, 0, 0], ["Mn", "4h", 0.5, 0.5, 0.1303], ["Mn", "4i", 0, 0.5, 0.0651], ["Mn", "4i", 0, 0.5, 0.3086], ["Si", "4e", 0.3339, 0.3339, 0.25], ["Si", "8j", 0.1593, 0.3219, 0.6827], ["Si", "8j", 0.1561, 0.1977, 0.3868], ["Si", "8j", 0.2282, 0.3462, 0.9604]], "relaxed_in": "r²SCAN", "starting_structure": "a measured one from the Crystallography Open Database", "slab": {"atoms": 44, "thickness_A": 17.2, "surface_cell": {"a": 5.46, "b": 5.46, "gamma": 90.0}}}, "values": {"mean_surface_energy_J_per_m2": null, "ionisation_energy_eV": null, "electron_affinity_eV": null}, "ground_state": {"method": "r²SCAN", "program": "dft", "energy_above_hull_meV_per_atom": 18, "magnetic_order": "ferrimagnetic"}, "notes_on_the_results": {"notes": ["The slab, or the cell that it's set against, may not have kept the crystal's state of spins and orbitals, since the slab has under a quarter of that cell's gap. So its figures are unreliable, and none is given as a value.", "The remaining notes are on the crystal's structure and ground state.", "The crystal lies 18 meV per atom above another structure of this formula, one from our own calculations in space group C2/m."], "on_the_method": {"known_error": "None applies, since it gives no value."}}, "run_times": {"this_property": ["The learned potential PET-OMat, first guess at the structure, which DFT may not use (44 atoms): 13 s on 4 vCPUs (AMD EPYC).", "The learned potential PET-OMat, screening and relaxations of candidate slabs, 4 runs: from 84 s (at most 96 atoms, 1 face) to 4.9 min (at most 200 atoms, 8 faces) on 16 vCPUs (AMD EPYC), summing to 12 min.", "r²SCAN single point, 20 runs (spin-polarised): from 39 s (44 atoms, 32 k-points) to 12 min (88 atoms, 100 k-points, cell with vacuum) on 16 vCPUs (AMD EPYC), summing to 92 min.", "r²SCAN single point, 7 runs (spin-polarised, cell with vacuum): from 7.7 min (264 atoms, 4 k-points) to 77 min (264 atoms, 20 k-points) on 32 vCPUs, summing to 2.8 h.", "r²SCAN relaxation in a fixed cell, with its SCF unconverged, 4 runs (176 atoms, 3 k-points, spin-polarised, cell with vacuum): from 1.8 h to 4.1 h on 16 vCPUs (AMD EPYC), summing to 12 h.", "r²SCAN relaxation in a fixed cell, out of memory, 2 runs (176 atoms, 3 k-points, spin-polarised, cell with vacuum): 5 s each on 32 vCPUs (AMD EPYC).", "r²SCAN relaxation in a fixed cell (44 atoms, 9 k-points, spin-polarised, cell with vacuum, 12 steps): 10 min on 16 vCPUs (AMD EPYC).", "r²SCAN relaxation in a fixed cell, 2 runs (spin-polarised, cell with vacuum): 3.4 h (176 atoms, 25 k-points, 6 steps) and 4.8 h (132 atoms, 21 k-points, 7 steps) on 32 vCPUs (AMD EPYC).", "r²SCAN relaxation in a fixed cell, 11 runs (spin-polarised, cell with vacuum): from 2.1 min (88 atoms, 25 k-points, 3 steps) to 9.7 min (132 atoms, 21 k-points, 7 steps) on 16 vCPUs (AMD EPYC), summing to 51 min.", "r²SCAN relaxation in a fixed cell, unfinished (88 atoms, 49 k-points, spin-polarised, cell with vacuum): 7.3 h on 16 vCPUs (AMD EPYC).", "HSE06 single point with band energies (44 atoms, 16 k-points, bands at 1 k-point, spin-polarised): 1.8 min on 32 vCPUs (AMD EPYC).", "HSE06 single point (44 atoms, 16 k-points, spin-polarised): 7.8 min on 16 vCPUs (AMD EPYC).", "r²SCAN single point with band energies (44 atoms, 16 k-points, bands at 1 k-point, spin-polarised): 66 s on 4 vCPUs (AMD EPYC).", "HSE06 single point, with its SCF unconverged, 5 runs (88 atoms, spin-polarised, cell with vacuum): from 12 min (9 k-points) to 67 min (8 k-points) on 32 vCPUs (AMD EPYC), summing to 2.2 h.", "HSE06 single point, unfinished, 3 runs (88 atoms, spin-polarised, cell with vacuum): from 5.0 h (9 k-points) to 5.0 h (8 k-points) on 32 vCPUs (AMD EPYC), summing to 15 h.", "r²SCAN single point, 2 runs (40 k-points, spin-polarised, cell with vacuum): 38 min (88 atoms) and 3.6 h (132 atoms) on 32 vCPUs.", "r²SCAN single point (88 atoms, 8 k-points, spin-polarised, cell with vacuum): 15 min on 16 vCPUs (AMD EPYC).", "Together these used 1397 vCPU-hours.", "These runs were for 7 cuts of its faces together."]}}